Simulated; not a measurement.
{"formula": "Pt2AlO6", "space_group": "Pnnm", "property": "electric field gradients and quadrupole couplings", "method": {"name": "r²SCAN", "program": "dft", "known_error": "In our tests on 74 crystals, none a known magnet or with a U, 83 quadrupole couplings lay typically 10% from the measured ones, but small ones can be far off, and in four salts with nearly degenerate d orbitals Fe's Mössbauer splittings were mostly 1.6 to 3 times too large."}, "notes": ["The gradients are for atoms at rest. Vzz is the tensor's principal value of largest size. A coupling is the size of eQVzz/h, for the isotope's tabulated quadrupole moment Q (Stone, IAEA, INDC(NDS)-0833, 2021). A site's number counts its element's sites in the structure's order.", "Spin–orbit coupling is left out, which can move the gradients at and beside Pt. In our tests it moved some heavy elements' by next to nothing, and Bi's in Bi₂Se₃ by over half.", "The gradients are those of the magnetic state, whose order, uneven filling of the orbitals or slight distortion can give a site a gradient or an asymmetry that the structure's symmetry forbids. Where it makes a site's atoms differ, the largest is given. An NQR line leaves out the hyperfine field of that order, which would split it.", "The remaining notes are on the crystal's structure and ground state.", "Without a U, r²SCAN can turn an insulating oxide or halide with moments into a metal.", "r²SCAN can give a metal moments that are too large, or that the real one lacks, and can choose the wrong order."], "caution": "Some of these results are doubtful; see the notes after them.", "structure": {"cell": {"a": 4.303, "b": 5.029, "c": 8.646}, "sites": [["Pt", "4e", 0, 0, 0.178], ["Al", "2c", 0, 0.5, 0], ["O", "4g", 0.217, 0.176, 0], ["O", "8h", 0.2412, 0.6632, 0.1566]], "relaxed_in": "r²SCAN", "starting_structure": "a calculated one from the Alexandria database"}, "values": {"sites": {"Pt": {"Vzz_1e21_V_per_m2": null}, "Al": {"Vzz_1e21_V_per_m2": 1.03, "asymmetry": 0.99, "isotope": "27Al", "quadrupole_coupling_size_MHz": 3.65, "highest_NQR_line_MHz": 0.968}, "O1": {"Vzz_1e21_V_per_m2": -11.7, "asymmetry": 0.58, "isotope": "17O", "quadrupole_coupling_size_MHz": 7.21, "highest_NQR_line_MHz": 2.04}, "O2": {"Vzz_1e21_V_per_m2": 11.8, "asymmetry": 0.97, "isotope": "17O", "quadrupole_coupling_size_MHz": 7.3, "highest_NQR_line_MHz": 1.94}}}, "ground_state": {"method": "r²SCAN", "program": "dft", "energy_above_hull_meV_per_atom": 60, "magnetic_order": "ferromagnetic", "kind_of_order_is_decided_in_this_method": false}, "notes_on_the_results": {"notes": ["In 10²¹ V/m², Vzz comes out as +1.34 (asymmetry 0.04) at Pt. That isn't given as a value, since it's what is left of large parts that cancel, on which our codes have disagreed.", "By Löwdin's projections, Al's p orbital along the axis of Vzz holds 0.42 electrons, and the two across it 0.45 each on average. These counts move charge from anions to cations, so they compare only between sites with like neighbours, and to about 0.03 electron. In our tests an imbalance of under 0.2 electron followed the gradient poorly.", "At O1 and O2, a coarser mesh of k-points may change the gradient by up to a quarter, or by 0.04 × 10²¹ V/m² where it is small.", "Where the asymmetry is near 1, Vzz's sign and axis say little."]}, "run_times": {"this_property": ["r²SCAN single point with electric field gradients, 2 runs (18 atoms, spin-polarised): 27 s (448 k-points) and 41 s (990 k-points) on 16 vCPUs (AMD EPYC).", "r²SCAN single point (18 atoms, 448 k-points, spin-polarised): 29 s on 16 vCPUs (AMD EPYC).", "Together these used 26 vCPU-minutes."]}}